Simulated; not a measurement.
{"formula": "C14H13ClCuN2O6", "space_group": "P-1", "property": "orbital make-up of the electronic states", "method": {"name": "r²SCAN+rVV10, with Löwdin's projections of the states", "program": "our DFT code", "known_error": "In our tests on 61 crystals, our DFT code and VASP agreed within 0.05 eV on a centre and 1 point on a share nine times in ten, but another choice of orbitals often changes a share by 10 to 60% of itself, and typically moves a centre by 0.1 eV, or by 0.3 for an early metal's d and 0.7 for a metal's p."}, "notes": ["Our DFT code projects the states on free atoms' orbitals, made orthogonal by Löwdin's method, and our own script averages over energy, so counts and shares are approximate.", "A shell's centre is the mean energy of the middle 80% of its filled states, over all its element's atoms, and its marks are the means around their 10% and 90% points. Its count includes its share of the bonds, so a formally empty shell has one too.", "Energies are from the valence-band top, and states are counted down to −12 eV. A shell may have gaps between its marks, so its centre is a mean and needn't be a level. Weight in a distant band can pull a mark far out, and the centre too.", "The shares of the highest filled and the lowest empty state are means over any states that are degenerate with them. Those within 0.3 eV can differ, since a flatter band nearby can outweigh that state.", "The rest of the states lies in shells that aren't named, such as most elements' outer s, or in no orbital, as between the atoms. Most metals' empty p shells aren't projected on, so their neighbours' counts and shares take in part of that weight.", "The remaining notes are on the crystal's structure and ground state.", "r²SCAN binds monovalent Cu in oxides too weakly against divalent Cu and the metal, by about 0.1 eV for each Cu atom in our test against measurement. So it makes Cu₂O unstable against CuO and Cu, though the real one is stable. r²SCAN binds monovalent Cu in halides too weakly against divalent Cu and the metal, by 0.3 to 0.5 eV for each Cu atom in our tests against measurement. So it makes the real CuCl, CuBr and CuI unstable, and halides with less Cu too stable.", "Without a U, the gap in r²SCAN+rVV10 of a compound with moments on an open d shell can be several times too narrow.", "r²SCAN+rVV10 can choose the wrong magnetic order, or give one to a crystal that really has none."], "caution": "Some of these results are doubtful; see the notes after them.", "values": {"filled_shells": {"N 2p": {"electrons_per_atom": 3.6, "centre_eV": -5.29, "lower_mark_eV": -10.6, "upper_mark_eV": -1.9}, "H 1s": {"electrons_per_atom": 0.6, "centre_eV": -6.16, "lower_mark_eV": -10.4, "upper_mark_eV": -2.7}, "Cu 3d": {"electrons_per_atom": 9.3, "centre_eV": -2.02, "lower_mark_eV": -4.1, "upper_mark_eV": -0.4}, "C 2p": {"electrons_per_atom": 2.6, "centre_eV": -5.42, "lower_mark_eV": -9.7, "upper_mark_eV": -1.7}, "O 2p": {"electrons_per_atom": 4.7, "centre_eV": -3.91, "lower_mark_eV": -8.1, "upper_mark_eV": -1.1}, "Cl 3p": {"electrons_per_atom": 5.6, "centre_eV": -1.45, "lower_mark_eV": -3.2, "upper_mark_eV": -0.4}}, "shares_within_0.3_eV_of_the_valence_band_top_percent": {"Cu 3d": 41, "Cl 3p": 25, "O 2p": 13, "N 2p": 11, "C 2p": 4, "H 1s": 2, "the rest": 5}, "shares_within_0.3_eV_of_the_conduction_band_bottom_percent": {"Cu 3d": 57, "Cl 3p": 13, "N 2p": 13, "O 2p": 5, "C 2p": 3, "H 1s": 1, "the rest": 8}, "shares_of_the_highest_filled_state_percent": {"Cu 3d": 30, "Cl 3p": 25, "N 2p": 21, "O 2p": 9, "C 2p": 5, "H 1s": 2, "the rest": 8}, "shares_of_the_lowest_empty_state_percent": {"Cu 3d": 57, "Cl 3p": 13, "N 2p": 13, "O 2p": 5, "C 2p": 3, "H 1s": 1, "the rest": 8}, "other_spins_edge_below_the_valence_band_top_eV": 0.11, "other_spins_edge_above_the_conduction_band_bottom_eV": 1.18, "top_and_bottom_have_opposite_spins": true}, "structure": {"cell": {"a": 7.613, "b": 7.785, "c": 14.531, "alpha": 83.54, "beta": 85.78, "gamma": 56.04}, "sites": [["N", "2i", 0.1377, 0.1915, 0.1093], ["N", "2i", 0.2488, 0.0338, 0.3742], ["H", "2i", 0.0358, 0.675, 0.1448], ["H", "2i", 0.1448, 0.9466, 0.8216], ["H", "2i", 0.2003, 0.5877, 0.7584], ["H", "2i", 0.202, 0.3026, 0.4146], ["H", "2i", 0.1959, 0.257, 0.7306], ["H", "2i", 0.2275, 0.6429, 0.338], ["H", "2i", 0.2595, 0.7121, 0.0206], ["H", "2i", 0.26, 0.8528, 0.6324], ["H", "2i", 0.2988, 0.6312, 0.5107], ["H", "2i", 0.348, 0.6856, 0.8532], ["H", "2i", 0.3547, 0.7692, 0.1861], ["H", "2i", 0.4022, 0.1909, 0.0654], ["H", "2i", 0.4836, 0.5939, 0.3206], ["Cu", "2i", 0.2098, 0.1232, 0.2419], ["C", "2i", 0.0161, 0.2816, 0.9265], ["C", "2i", 0.0458, 0.7796, 0.9131], ["C", "2i", 0.1096, 0.7369, 0.0047], ["C", "2i", 0.1811, 0.7889, 0.8348], ["C", "2i", 0.2038, 0.256, 0.9505], ["C", "2i", 0.2099, 0.2338, 0.6004], ["C", "2i", 0.225, 0.1549, 0.4389], ["C", "2i", 0.23, 0.0944, 0.5325], ["C", "2i", 0.2595, 0.2091, 0.0432], ["C", "2i", 0.2579, 0.9028, 0.5597], ["C", "2i", 0.2785, 0.848, 0.3995], ["C", "2i", 0.2812, 0.7791, 0.4923], ["C", "2i", 0.3144, 0.7171, 0.3236], ["C", "2i", 0.3359, 0.2927, 0.8803], ["O", "2i", 0.1415, 0.7383, 0.7509], ["O", "2i", 0.1805, 0.1759, 0.6862], ["O", "2i", 0.2216, 0.3831, 0.5787], ["O", "2i", 0.2488, 0.8404, 0.2373], ["O", "2i", 0.2718, 0.3471, 0.7972], ["O", "2i", 0.5004, 0.7259, 0.0939], ["Cl", "2i", 0.3299, 0.3259, 0.2418]], "relaxed_in": "r²SCAN+rVV10", "starting_structure": "a measured one from the Crystallography Open Database"}, "ground_state": {"method": "r²SCAN+rVV10", "program": "our DFT code", "energy_above_hull_meV_per_atom": 214, "magnetic_order": "ferromagnetic", "kind_of_order_is_decided_in_this_method": false}, "notes_on_the_results": {"notes": ["What a shell has below the lowest energy that is counted, as in the 2s bands of N, O and F, is left out, so its count can be short. That limit may run through a band here, so the marks and centres of N 2p and H 1s may depend on it.", "The remaining notes are on the crystal's structure and ground state.", "Its volume ends 6% smaller than in the measured structure from which it began. The calculation leaves out thermal and zero-point expansion.", "The magnetic order is undecided, since the lowest states are too close to rank with confidence. The spins lie 7.2 Å or more apart and hardly couple, so they would be paramagnetic at all but the lowest temperatures.", "The gap depends on the order: in r²SCAN+rVV10 and on the same k-points, another state, with opposed spins and no net moment, has a gap that is 0.09 eV wider."]}, "run_times": {"this_property": ["Our DFT code, r²SCAN+rVV10 single point with density of states (74 atoms, 48 k-points, 288-point k-mesh for the density of states, spin-polarised): 4.8 min on 16 vCPUs (AMD EPYC)."]}}